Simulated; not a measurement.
{"formula": "La2ScS3", "space_group": "P-3m1", "property": "electric field gradients and quadrupole couplings", "method": {"name": "r²SCAN", "program": "dft", "known_error": "In our tests on 74 crystals, 83 quadrupole couplings of various elements lay typically 10% from the measured ones, and within 25% four times in five, though small ones can be far off."}, "notes": ["The gradients are for atoms at rest. Vzz is the tensor's principal value of largest size. A coupling is the size of eQVzz/h, for the isotope's tabulated quadrupole moment Q (Stone, IAEA, INDC(NDS)-0833, 2021). A site's number counts its element's sites in the structure's order."], "caution": "Some of these results are doubtful; see the notes after them.", "structure": {"cell": {"a": 3.967, "c": 10.006}, "sites": [["La", "2d", "1/3", "2/3", 0.3223], ["Sc", "1a", 0, 0, 0], ["S", "1b", 0, 0, 0.5], ["S", "2d", "1/3", "2/3", 0.8628]], "relaxed_in": "r²SCAN", "starting_structure": "a calculated one from the Open Quantum Materials Database"}, "values": {"sites": {"La": {"Vzz_1e21_V_per_m2": -3.66, "asymmetry": 0.0, "isotope": "139La", "quadrupole_coupling_size_MHz": 18.2, "highest_NQR_line_MHz": 3.9}, "Sc": {"Vzz_1e21_V_per_m2": 0.19, "asymmetry": 0.0, "Vzz_axis": "along c", "isotope": "45Sc", "quadrupole_coupling_size_MHz": 1.02, "highest_NQR_line_MHz": 0.218}, "S1": {"Vzz_1e21_V_per_m2": 0.93, "asymmetry": 0.0, "isotope": "33S", "quadrupole_coupling_size_MHz": 1.56, "highest_NQR_line_MHz": 0.778}, "S2": {"Vzz_1e21_V_per_m2": -0.94, "asymmetry": 0.0, "isotope": "33S", "quadrupole_coupling_size_MHz": 1.57, "highest_NQR_line_MHz": 0.787}}}, "ground_state": {"method": "r²SCAN", "program": "dft", "energy_above_hull_meV_per_atom": 46, "magnetic_order": "none"}, "notes_on_the_results": {"notes": ["At Sc, a coarser mesh of k-points changes the gradient by 6%.", "At La, S1 and S2, a coarser mesh of k-points may change the gradient by up to a quarter, or by 0.04 × 10²¹ V/m² where it is small."]}, "run_times": {"this_property": ["r²SCAN single point with electric field gradients (6 atoms, 3,087 k-points): 12 s on 16 vCPUs (AMD EPYC).", "r²SCAN single point with electric field gradients (6 atoms, 1,792 k-points): 15 s on 4 vCPUs (AMD EPYC).", "Together these used 4.2 vCPU-minutes."]}}